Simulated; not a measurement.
{"formula": "Mn4Ta2O9", "space_group": "Cc", "property": "orbital make-up of the electronic states", "method": {"name": "r²SCAN+U (U = 1.7 eV on Mn), with Löwdin's projections of the states", "program": "our DFT code", "known_error": "In our tests on eleven compounds of Cr to Ni, VASP's U, which acts on other orbitals than our DFT code's, gave the d states 1 to 9 points more of the valence edge, in one made the lowest empty state another band's, and moved the d states' centre up by up to 0.4 eV and the anion's p down by up to 0.6 in the five where those were compared, while another choice of orbitals often changes a share by 10 to 60% of itself."}, "notes": ["Our DFT code projects the states on free atoms' orbitals, made orthogonal by Löwdin's method, and our own script averages over energy, so counts and shares are approximate.", "A shell's centre is the mean energy of the middle 80% of its filled states, over all its element's atoms, and its marks are the means around their 10% and 90% points. Its count includes its share of the bonds, so a formally empty shell has one too.", "What a shell has below the lowest energy that is counted, as in the 2s bands of N, O and F, is left out, so its count can be short.", "Energies are from the valence-band top, and states are counted down to −12 eV. A shell may have gaps between its marks, so its centre is a mean and needn't be a level. Weight in a distant band can pull a mark far out, and the centre too.", "The U lowers the filled states of the shell that it acts on and raises the empty ones, so these figures depend on its size.", "The shares of the highest filled and the lowest empty state are means over any states that are degenerate with them. Those within 0.3 eV can differ, since a flatter band nearby can outweigh that state.", "The rest of the states lies in shells that aren't named, such as most elements' outer s, or in no orbital, as between the atoms. Most metals' empty p shells aren't projected on, so their neighbours' counts and shares take in part of that weight.", "These states are calculated without spin–orbit coupling, which would split Ta 5d.", "The remaining notes are on the crystal's structure and ground state.", "In our tests on oxides of divalent Mn or Ni, the gap in r²SCAN with a U was mostly too narrow, by up to 1.8 eV.", "r²SCAN+U can choose the wrong magnetic order, or give one to a crystal that really has none."], "caution": "The crystal's structure or ground state is in some doubt; see the notes after the results.", "values": {"filled_shells": {"Mn 3d": {"electrons_per_atom": 5.2, "centre_eV": -2.4, "lower_mark_eV": -5.0, "upper_mark_eV": -0.4}, "Ta 5d": {"electrons_per_atom": 2.4, "centre_eV": -5.16, "lower_mark_eV": -6.3, "upper_mark_eV": -2.3}, "O 2p": {"electrons_per_atom": 5.1, "centre_eV": -3.85, "lower_mark_eV": -6.0, "upper_mark_eV": -1.4}}, "shares_within_0.3_eV_of_the_valence_band_top_percent": {"Mn 3d": 51, "O 2p": 43, "Ta 5d": 2, "the rest": 3}, "shares_within_0.3_eV_of_the_conduction_band_bottom_percent": {"Ta 5d": 66, "O 2p": 15, "Mn 3d": 11, "the rest": 8}, "shares_of_the_highest_filled_state_percent": {"Mn 3d": 51, "O 2p": 45, "Ta 5d": 1, "the rest": 3}, "shares_of_the_lowest_empty_state_percent": {"Ta 5d": 58, "Mn 3d": 12, "O 2p": 11, "the rest": 19}}, "structure": {"cell": {"a": 9.92, "b": 5.327, "c": 13.251, "beta": 92.79}, "sites": [["Mn", "4a", 0, -0.0058, 0], ["Mn", "4a", 0.0289, 0.0125, 0.2393], ["Mn", "4a", 0.2041, 0.4998, 0.5748], ["Mn", "4a", 0.372, 0.0146, 0.4094], ["Ta", "4a", 0.1578, 0.4838, 0.8413], ["Ta", "4a", 0.3209, 0.0086, 0.1664], ["O", "4a", 0.0317, 0.2047, 0.8692], ["O", "4a", 0.0776, 0.3527, 0.4581], ["O", "4a", 0.1455, 0.1301, 0.1074], ["O", "4a", 0.204, 0.3015, 0.716], ["O", "4a", 0.2377, 0.1903, 0.2981], ["O", "4a", 0.3024, 0.3596, 0.9237], ["O", "4a", 0.3579, 0.1878, 0.5515], ["O", "4a", 0.4056, 0.3137, 0.1335], ["O", "4a", 0.4686, 0.1135, 0.7604]], "relaxed_in": "r²SCAN+U (U = 1.7 eV on Mn)", "starting_structure": "a calculated one from the Materials Project"}, "ground_state": {"method": "r²SCAN+U", "program": "our DFT code", "energy_above_hull_meV_per_atom": 15, "magnetic_order": "antiferromagnetic"}, "notes_on_the_results": {"notes": ["The remaining notes are on the crystal's structure and ground state.", "The crystal lies 15 meV per atom above another structure of this formula, one from the Materials Project in space group P-3c1."]}, "run_times": {"this_property": ["Our DFT code, r²SCAN+U single point with density of states (30 atoms, 108 k-points, 720-point k-mesh for the density of states, spin-polarised): 11 min on 16 vCPUs (AMD EPYC)."]}}